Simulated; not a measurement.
{"formula": "TeSe", "space_group": "P2_12_12_1", "property": "band gap", "method": {"name": "HSE06, without phonons or spin–orbit coupling, but for the values that name the coupling", "program": "dft", "known_error": "In our tests on 150 semiconductors to which it gave 1 to 4 eV, HSE06 missed the measured gap by 0.3 eV on average, and was up to about 1 eV too narrow in ionic ones."}, "notes": ["HSE06's band edges were sought on its k-mesh, at points where the ground state's bands lie at or near their edges, and where its own levels pointed to a narrower gap. So a place that symmetry doesn't fix is usually taken from those bands, and is only rough.", "The change that spin–orbit coupling makes to the gap is from HSE06 made self-consistent with it.", "In our tests on 16 gaps under 4 eV, HSE06 with the coupling was 0.2 eV narrower than measured on average, and it can be 1 eV narrower in an ionic crystal.", "Coordinates of k are in the reciprocal axes of the conventional cell."], "values": {"band_gap_eV": 1.27, "gap_type": "indirect", "valence_top_at": "zone-boundary point k = (0, 0.5, 0)", "conduction_bottom_at": "near k = (0.46, 0.04, 0)", "least_direct_gap_eV": 1.52, "least_direct_gap_at": "near k = (0, 0.33, 0)", "band_gap_with_spin_orbit_eV": 1.2, "least_direct_gap_with_spin_orbit_eV": 1.45}, "measured": ["Measured on Se0.5Te0.5 (alloy, P3121): optical gap 0.75 eV (approximate, nominal composition, optical absorption)."], "structure": {"cell": {"a": 6.695, "b": 7.568, "c": 11.015}, "sites": [["Te", "4a", 0.2242, 0.0316, 0.396], ["Te", "4a", 0.2333, 0.6391, 0.1926], ["Se", "4a", 0.0915, 0.5733, 0.5513], ["Se", "4a", 0.1206, 0.0679, 0.6167]], "relaxed_in": "r²SCAN+rVV10", "starting_structure": "a calculated one from the Alexandria database"}, "ground_state": {"method": "r²SCAN+rVV10", "program": "dft", "energy_above_hull_meV_per_atom": 83, "band_gap_eV": 0.88, "band_gap_with_spin_orbit_eV": 0.83, "magnetic_order": "none"}, "notes_on_the_results": {"notes": ["The remaining notes are on the crystal's structure and ground state.", "Another structure of this formula, one from the Materials Project in space group P1, lies 81 meV per atom below the crystal."]}, "run_times": {"this_property": ["HSE06 single point with band energies (16 atoms, 36 k-points, bands at 7 k-points): 95 s on 32 vCPUs (AMD EPYC).", "HSE06 single point with band energies (16 atoms, 8 k-points, bands at 2 k-points): 61 s on 16 vCPUs (AMD EPYC).", "HSE06+SOC single point with band energies (16 atoms, 8 k-points, bands at 2 k-points): 4.3 min on 32 vCPUs (AMD EPYC).", "Together these used 3.4 vCPU-hours."]}}